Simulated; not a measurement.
{"formula": "Nb2Rh3Pd3", "space_group": "Pmmm", "property": "electric field gradients and quadrupole couplings", "method": {"name": "r²SCAN", "program": "our DFT code", "known_error": "In our tests on 74 crystals, 83 quadrupole couplings of various elements lay typically 10% from the measured ones, and within 25% four times in five, though small ones can be far off."}, "notes": ["The gradients are for atoms at rest. Vzz is the tensor's principal value of largest size. A coupling is the size of eQVzz/h, for the isotope's tabulated quadrupole moment Q (Stone, IAEA, INDC(NDS)-0833, 2021). A site's number counts its element's sites in the structure's order."], "caution": "Some of these results are doubtful; see the notes after them.", "values": {"sites": {"Nb": {"Vzz_1e21_V_per_m2": 0.49, "asymmetry": 0.78, "Vzz_axis": "along b", "isotope": "93Nb", "quadrupole_coupling_size_MHz": 3.79, "highest_NQR_line_MHz": 0.599}, "Rh1": {"Vzz_1e21_V_per_m2": -4.89, "asymmetry": 0.04}, "Rh2": {"Vzz_1e21_V_per_m2": -5.94, "asymmetry": 0.18}, "Rh3": {"Vzz_1e21_V_per_m2": -4.98, "asymmetry": 0.02}, "Pd1": {"Vzz_1e21_V_per_m2": -6.33, "asymmetry": 0.1, "isotope": "105Pd", "quadrupole_coupling_size_MHz": 101, "highest_NQR_line_MHz": 30.3}, "Pd2": {"Vzz_1e21_V_per_m2": -5.31, "asymmetry": 0.08, "isotope": "105Pd", "quadrupole_coupling_size_MHz": 84.7, "highest_NQR_line_MHz": 25.4}}}, "structure": {"cell": {"a": 3.912, "b": 3.971, "c": 7.65}, "sites": [["Nb", "2q", 0, 0, 0.2441], ["Rh", "1b", 0.5, 0, 0], ["Rh", "1d", 0.5, 0, 0.5], ["Rh", "1e", 0, 0.5, 0], ["Pd", "1g", 0, 0.5, 0.5], ["Pd", "2t", 0.5, 0.5, 0.2488]], "relaxed_in": "r²SCAN", "starting_structure": "a calculated one from the Alexandria database"}, "ground_state": {"method": "r²SCAN", "program": "our DFT code", "energy_above_hull_meV_per_atom": 39, "magnetic_order": "none"}, "notes_on_the_results": {"notes": ["By Löwdin's projections, Nb's d orbitals hold 4.05 electrons, and dxy + dx²−y² − (dxz + dyz)/2 − dz² is +0.03, with z along the axis of Vzz. These counts move charge from anions to cations, so they compare only between sites with like neighbours, and to about 0.03 electron. A positive imbalance makes Vzz more positive, but uneven p orbitals, which aren't counted, often outweigh it.", "The gradient at Pd1 and Pd2 is what is left of large parts that cancel. In our repeats of gradients over 0.3 × 10²¹ V/m² that passed our other checks, our DFT code's and VASP's sizes differed by over a quarter at 3 of 36 sites of Pd and 12 of 55 of Pt.", "At Rh1, Rh2, Rh3, Pd1 and Pd2, a coarser mesh of k-points may change the gradient by up to a quarter, or by 0.04 × 10²¹ V/m² where it is small."]}, "run_times": {"this_property": ["Our DFT code, r²SCAN single point with electric field gradients, 2 runs (8 atoms): 16 s (1,568 k-points) and 25 s (3,328 k-points) on 16 vCPUs (AMD EPYC).", "Our DFT code, r²SCAN single point (8 atoms, 800 k-points): 38 s on 4 vCPUs (AMD EPYC).", "Together these used 13 vCPU-minutes."]}}